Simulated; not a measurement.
{"formula": "GeIrSe", "space_group": "P2_1", "property": "point defect", "of": {"defect": "I on Se's site", "site": ["Se", "2a", 0.1539, 0.7529, 0.6243]}, "method": {"name": "HSE06 supercell at one k-point, with the atoms held where r²SCAN left them after a search in PBEsol, and corrected for its size", "program": "VASP 6.6.1, with our DFT code for the band gap and the permittivities, and pydefect 0.10.1 for the correction"}, "notes": ["Charges from +1 to −1 were calculated, in a supercell of 72 atoms whose images lie 11.5 Å apart. There, at one mean-value k-point, away from Γ, VASP relaxed eleven defect structures with PBEsol, and then, with r²SCAN, the best at each charge that the defect held. A relaxation stops, often at its first step in the second functional, once it is predicted to gain under 4 meV more in the first or 8 meV in the second, and that gain is counted. One that runs out of steps may have up to 50 meV left. The size correction (after Kumagai and Oba) uses a static permittivity of 24 to 25 by axis. Of two sites it is on the one that is lowest at a charge of +1, by 0.22 eV in PBEsol. Its other charges were started only there, and on another site its levels may differ.", "Only the nearest neighbours are listed, so longer bonds may be left out.", "The remaining notes are on the crystal's structure and ground state.", "With spin–orbit coupling a gap in r²SCAN is usually too narrow, so it needn't be nearer the real one than the gap without."], "caution": "Some of these results are doubtful; see the notes after them.", "values": {"host_band_gap_eV": 1.35, "stable_charges": [1, 0], "further_charges_may_be_stable": true, "transition_levels": [{"charges": "+1/0", "above_valence_band_eV": null, "below_conduction_band_eV": null}]}, "structure": {"cell": {"a": 6.167, "b": 6.13, "c": 6.267, "beta": 113.92}, "sites": [["Ge", "2a", 0.1481, 0, 0.1285], ["Ge", "2a", 0.345, 0.494, 0.4279], ["Ir", "2a", 0.2708, 0.139, 0.5432], ["Ir", "2a", 0.2771, 0.64, 0.0442], ["Se", "2a", 0.1539, 0.7529, 0.6243], ["Se", "2a", 0.3368, 0.2591, 0.9382]], "relaxed_in": "r²SCAN", "starting_structure": "a calculated one from the Alexandria database"}, "ground_state": {"method": "r²SCAN", "program": "our DFT code", "energy_above_hull_meV_per_atom": 43, "magnetic_order": "none"}, "notes_on_the_results": {"notes": ["VASP then ran HSE06 on three of the defect's structures and on the perfect cell, with the atoms held. Those are the states that were stable in r²SCAN or might become so, and the hybrid hasn't tested any other charge. The valence-band top is the perfect cell's highest level, moved by r²SCAN's step from its k-point to the true top, and the gap of 1.4 eV is HSE06's by our DFT code. These values leave out spin–orbit coupling, which narrows the ground state's gap by 0.14 eV.", "A carrier is widely spread in the hybrid. In so small a cell its exchange with itself and the size correction then make its level too deep, so that isn't settled.", "As the Fermi level rises through the gap, the defect's charge goes from +1 to 0. (+1/0) isn't settled, and came out 1.18 eV above the valence-band top and 0.17 eV below the conduction-band bottom. No negative state was found to be stable in the gap (though the crossing (0/−1) lies only 0.08 eV inside the conduction band).", "Counting from the valence-band top, the study from r²SCAN's energies, in the same gap, has (+1/0) at 1.24 eV.", "At a charge of +1, it has 3 Ir at 2.58 to 2.65 Å and 1 Ge at 2.77 Å, where Se had 3 Ir at 2.49 to 2.58 Å and 1 Ge at 2.57 Å. At a charge of 0, with one unpaired electron and 63% of the atoms' spin on two Ir and one Se, it has 3 Ir at 2.61 to 2.65 Å and 1 Ge at 2.76 Å, where Se had 3 Ir at 2.49 to 2.58 Å and 1 Ge at 2.57 Å.", "At a charge of −1, HSE06 leaves a force of 0.8 eV/Å, net of any in the perfect cell, on an atom of a localised state that misses being stable by 0.08 eV, so that state might gain up to some tenths of an eV by relaxing. At a charge of 0 a carrier has a wide orbital, which in so small a cell gains up to 0.10 eV too much by exchange with itself, so it may be bound that much less.", "This method has missed carriers that trap themselves on low-spin Co in its oxides, so it may miss one on Ir here, and a level near a band edge may in truth be deeper. At a charge of −1 the extra electrons spread widely from each of the search's usual starting structures that settled in PBEsol, whose conduction band lies too low. So four distorted starting structures were relaxed again at a k-point where that band lies 0.14 eV higher. None gave a settled structure with those electrons localised in the gap. A DX centre isn't ruled out.", "The remaining notes are on the crystal's structure and ground state.", "The crystal lies 43 meV per atom above another structure of this formula, one built by analogy with a form of IrGeAs, in space group P2_1/c.", "At its size, the gap in r²SCAN is typically 20 to 40% too narrow, by our tests, and can be under half the real one."], "on_the_method": {"known_error": "Twenty donors' levels were 0.13 eV from measured ones on average, but the eight deeper than 0.1 eV were 0.3 off and the worst 1.2."}}, "run_times": {"this_property": ["Our DFT code, r²SCAN single point (12 atoms, 48 k-points): 11 s on 4 vCPUs (AMD EPYC).", "Our DFT code, HSE06 single point with band energies (12 atoms, 72 k-points, bands at 7 k-points): 3.8 min on 16 vCPUs (AMD EPYC).", "Our DFT code, r²SCAN single point with band energies (12 atoms, 96 k-points, bands at 4 k-points): 20 s on 4 vCPUs (AMD EPYC).", "Our DFT code, r²SCAN DFPT Γ-point phonons, permittivity and Born charges with their ground state (12 atoms, 5×5×5 k-mesh, further k-points of its own for the field's response): 2.1 min on 16 vCPUs (AMD EPYC).", "pydefect, finite-size charge corrections, 13 runs: 2 to 3 s each on 4 vCPUs (AMD EPYC), summing to 37 s.", "Its runs, timed or not, include those on the perfect crystal, and the semilocal search for the defect's structures."]}}